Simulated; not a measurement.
{"formula": "Sc2Ag2Al", "space_group": "Cmmm", "property": "optical response and colour of a metal", "method": {"name": "r²SCAN", "program": "dft", "known_error": "In our tests on 21 metals, its reflectance near 633 nm missed the measured one by 4 percentage points in the median, but by 19 to 28 in copper, TiN and AuAl₂, and in an earlier test by 38 in VN."}, "notes": ["The spectrum is that of independent particles, without local fields or spin–orbit coupling. The free electrons' damping isn't calculated, but taken as 0.1 eV. The transitions between bands are smeared by 0.1 eV, and their lifetimes, which would smooth peaks and dips, are left out.", "A reflectance is a flat surface's at normal incidence, and the colour is that of its mirror reflection in daylight. They and ε are means over polarisations. The film is free-standing and has that mean ε, and the sunlight is AM1.5G. The sphere is far smaller than the wavelength, and a value for a range is a mean over photon energy.", "r²SCAN puts the filled d bands of Ag too high, so any transitions from them begin too low, in a true metal by some tenths of an eV. These are the figures of the magnetic order that is given, and can change much with that order. The plasma energy and colour can be far off if the moments are false.", "The lowest plasmon is taken as the first energy at which ε₁ rises through zero with an ε₂ under 2, or under 5 if that zero is sharp. The strongest peak of energy loss can lie far higher. Over 8 eV ε₁ often grazes zero, so the plasmon can be many eV wide, and another zero could have counted. Its energy hasn't been tested against measurement."], "caution": "The crystal's structure or ground state is in some doubt; see the notes after the results.", "values": {"unscreened_plasma_energy_of_free_electrons_eV": 3.89, "least_unscreened_plasma_energy_over_polarisations_eV": 3.03, "polarisation_of_plasmon_and_onset": "along c", "lowest_plasmon_eV": 11.53, "interband_onset_eV": null, "reflectance_percent": {"450 nm": 49, "550 nm": 57, "633 nm": 60, "650 nm": 60}, "permittivity_at_633_nm": {"ε1": -6.4, "ε2": 15}, "interband_ε2": {"0.5 eV": 80, "0.75 eV": 54, "1 eV": 45, "1.25 eV": 28, "1.5 eV": 20, "2 eV": 15, "3 eV": 8.5, "5 eV": 8.8}, "plasmonic_quality_−ε1/ε2_at_633_nm": 0.42, "colour_CIELAB": {"L*": 80, "a*": 0, "b*": 7, "C*": 7}, "sunlight_absorbed_by_an_opaque_piece_percent": 37, "daylight_through_a_10_nm_film_percent": 32, "width_of_hyperbolic_range_eV": 0.0, "absorption_of_a_small_sphere_in_water_um2_per_um3": {"400 to 700 nm": 24, "700 to 1350 nm": 5.4}, "mean_interband_ε2_from_800_to_2500_nm": 43}, "structure": {"cell": {"a": 4.395, "b": 13.981, "c": 3.143}, "sites": [["Sc", "4i", 0, 0.1116, 0], ["Ag", "4j", 0, 0.3068, 0.5], ["Al", "2c", 0.5, 0, 0.5]], "relaxed_in": "r²SCAN", "starting_structure": "a calculated one from the Alexandria database"}, "ground_state": {"method": "r²SCAN", "program": "dft", "energy_above_hull_meV_per_atom": 73, "magnetic_order": "ferromagnetic", "kind_of_order_is_decided_in_this_method": false}, "notes_on_the_results": {"notes": ["The free electrons' plasma energy is 3.89 eV (3.7 along a, 3.0 along b and 4.7 along c). The plasmon is given for light polarised along c, where the crystal conducts best. That polarisation's ε₁ first rises through zero at 3.74 eV, but with an ε₂ of 7.0 that is too damped to count as a plasmon. The lowest zero that is sharp, or has little loss, is the plasmon at 11.53 eV.", "Up to 8 eV, the mean ε₂ of the transitions between bands has a local peak of 9.0 at 5.1 eV. For light polarised along c, the ε₂ of the transitions between bands is already over 1 at 0.3 eV, the lowest energy that is looked at, so no onset is given. A clear window, in which it stays under 1 just above the plasmon, is looked for only where the plasmon lies under 5 eV.", "At 633 nm, depending on the polarisation, it reflects 61% along a, 62% along b and 56% along c, a contrast of 6 points.", "Between 0.5 and 5 eV, a small sphere of it in water absorbs with its most prominent peak at 3.69 eV, where its cross-section for each volume is 49 μm² per μm³ and ε is −1.2 + 5.4i for the polarisation that absorbs most. The sphere's plasmon needs ε₁ near −3.5 and a small ε₂.", "From 2.79 eV to 3.95 eV, ε₁ is negative for one polarisation and positive for another, and that is the widest of several such stretches. But to count as hyperbolic it has to be larger in size than ε₂ in both, and no such range is 0.05 eV wide. Within that stretch it comes nearest at 3.78 eV, where ε is −0.88 + 5.1i along a, 1.4 + 7.7i along b and 0.21 + 7.1i along c.", "The remaining notes are on the crystal's structure and ground state.", "The magnetic order is undecided, since the lowest states are too close to rank with confidence. DFT often gives a metal weak moments that the real one lacks, so this one's may not be real."]}, "run_times": {"this_property": ["r²SCAN single point with independent-particle optics (5 atoms, 936 k-points, 468-point k-mesh for the optics, 72 bands, k·p interpolation between the k-points, spin-polarised): 75 s on 4 vCPUs (AMD EPYC)."]}}